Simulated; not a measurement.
{"formula": "C12H8FeN2", "space_group": "P2_1/m", "property": "Bader charges", "method": {"name": "r²SCAN+rVV10, with Bader's analysis of the density", "program": "our DFT code", "known_error": "In our tests on over 100 crystals, our DFT code's and VASP's mean charges of an element differed by 0.01 e in the median, and by about 0.3 e at most, in perchlorates, where our DFT code's match a calculation with all the electrons."}, "notes": ["Sites are numbered by element in the order of the structure's list, and are given only where an element's atoms differ by 0.05 e or more.", "A Bader charge is not an oxidation state: in a salt it's usually smaller, and in an alloy it also counts how the atoms share the space.", "Our own script averages the atoms' charges, and gives any maximum of the density on a bond between two like atoms of a non-metal or metalloid to those atoms.", "The remaining notes are on the crystal's structure and ground state.", "In a crystal of molecules, the gap in r²SCAN+rVV10 was typically 35 to 45% narrower than by G₀W₀ in our tests."], "values": {"mean_charges_e": {"N": -1.26, "H": 0.11, "Fe": 0.85, "C": 0.07}, "charges_of_unlike_sites_e": {"C1": -0.12, "C2": -0.09, "C3": 0.93, "C4": -0.17, "C5": -0.1, "C6": 0.0, "C7": -0.15}, "mean_basin_volumes_Å3": {"N": 22.1, "H": 6.2, "Fe": 10.1, "C": 10.2}}, "structure": {"cell": {"a": 6.424, "b": 11.262, "c": 6.733, "beta": 111.77}, "sites": [["N", "4f", 0.0551, 0.0511, 0.2562], ["H", "2e", 0.8653, 0.25, 0.96], ["H", "2e", 0.9394, 0.25, 0.4467], ["H", "4f", 0.1758, 0.1294, 0.7901], ["H", "4f", 0.3175, 0.5566, 0.611], ["H", "4f", 0.3947, 0.557, 0.1013], ["Fe", "2e", 0.5165, 0.25, 0.1125], ["C", "2e", 0.6852, 0.25, 0.9097], ["C", "2e", 0.7618, 0.25, 0.412], ["C", "4f", 0.2093, 0.112, 0.2863], ["C", "4f", 0.3195, 0.1866, 0.8189], ["C", "4f", 0.3743, 0.6472, 0.6209], ["C", "4f", 0.3984, 0.1853, 0.3278], ["C", "4f", 0.454, 0.6476, 0.1243]], "relaxed_in": "r²SCAN+rVV10", "starting_structure": "a measured one from the Crystallography Open Database"}, "ground_state": {"method": "r²SCAN+rVV10", "program": "our DFT code", "energy_above_hull_meV_per_atom": 291, "magnetic_order": "none"}, "run_times": {"this_property": ["Our DFT code, r²SCAN+rVV10 single point with Bader charges (46 atoms, 90 k-points): 49 s on 16 vCPUs (Intel Xeon)."]}}